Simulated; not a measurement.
{"formula": "BaLaFeO4", "space_group": "I4mm", "property": "effective masses", "method": {"name": "r²SCAN+U without spin–orbit coupling or phonons, as the bare bands' conductivity masses, averaged over each edge's carriers at 300 K", "program": "The DFT code and BoltzTraP2 26.3.1"}, "notes": ["A carrier's mass is the harmonic mean over directions.", "The distance to the next band is the least at one k-point, among the states within 0.1 eV of the edge.", "The masses are averaged over magnetic domains.", "The moments are held in their order, which a real crystal may have lost at 300 K. Another order, even of nearly the same energy, can halve or double a heavy mass.", "Values are capped at 50 mₑ. A heavier mass is only rough, and the interpolation's noise can make it far too light.", "These masses can depend strongly on the U, and with the same U two codes differed by a quarter in one of our tests. Real carriers in such a crystal may hop as small polarons, which are left out.", "The remaining notes are on the crystal's structure and ground state.", "In our tests on oxides, the gap in r²SCAN with a U missed measured ones by 0.5 eV on average, and was about as often too wide as too narrow.", "r²SCAN+U can choose the wrong magnetic order, or give one to a crystal that really has none."], "caution": "Some of these results are doubtful; see the notes after them.", "values": {"electron_mass_mₑ": 7.3, "electron_masses_by_direction_mₑ": {"in the ab plane": 11, "along c": 4.2}, "electron_density_of_states_mass_mₑ": 7.8, "effective_density_of_conduction_states_at_300_K_per_cm3": 5.5e+20, "distance_to_the_next_conduction_band_of_its_spin_eV": 0.02, "hole_mass_mₑ": 0.87, "hole_masses_by_direction_mₑ": {"in the ab plane": 0.58, "along c": "over 50"}, "hole_density_of_states_mass_mₑ": 2.9, "effective_density_of_valence_states_at_300_K_per_cm3": 1.3e+20, "distance_to_the_next_valence_band_of_its_spin_eV": 0.1}, "structure": {"cell": {"a": 3.951, "c": 12.967}, "sites": [["Ba", "2a", 0, 0, 0], ["La", "2a", 0, 0, 0.2842], ["Fe", "2a", 0, 0, 0.6465], ["O", "2a", 0, 0, 0.4681], ["O", "2a", 0, 0, 0.8045], ["O", "4b", 0, 0.5, 0.1546]], "relaxed_in": "r²SCAN+U (U = 2.5 eV on Fe)", "starting_structure": "a calculated one from the Materials Project"}, "ground_state": {"method": "r²SCAN+U", "program": "dft", "energy_above_hull_meV_per_atom": 33, "magnetic_order": "antiferromagnetic"}, "notes_on_the_results": {"notes": ["Holes: 0.58 mₑ in the ab plane and 120 along c, with a harmonic mean of 0.87. Their density-of-states mass, with all bands and valleys, is 2.94 mₑ. At the edge's own wavevector, the next band of its spin lies 0.43 eV lower. Among the states within 0.1 eV of the edge, that vertical distance falls to about 0.10 eV.", "The magnetic cell is twice as large as the crystal's primitive cell. That folds the bands, so the next band can be the same one, brought from another wavevector.", "The remaining notes are on the crystal's structure and ground state.", "Another structure of this formula, one built by analogy with a form of BaLaGaO₄, in space group P2_12_12_1, lies 26 meV per atom below the crystal."], "on_the_method": {"known_error": "We have no test on magnets or on bands as narrow as its electrons', whose masses depend strongly on the functional and the U, and whose real carriers often hop as small polarons."}}, "run_times": {"this_property": ["r²SCAN+U single point with band energies, 6 runs (14 atoms, 200 k-points, spin-polarised): from 17 s (bands at 62 k-points) to 62 s (bands at 320 k-points) on 16 vCPUs (AMD EPYC), summing to 4.1 min.", "BoltzTraP2, band interpolation and Boltzmann transport (14 atoms, 12 bands, 734 irreducible k-points): 42 s on 4 vCPUs (AMD EPYC).", "Together these used 68 vCPU-minutes."]}}